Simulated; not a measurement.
{"formula": "Pt2Ga2O7", "space_group": "Fd-3m", "property": "orbital make-up of the electronic states", "method": {"name": "r²SCAN, with Löwdin's projections of the states", "program": "our DFT code", "known_error": "In our tests on 61 crystals, our DFT code and VASP agreed within 0.05 eV on a centre and 1 point on a share nine times in ten, but another choice of orbitals often changes a share by 10 to 60% of itself, and typically moves a centre by 0.1 eV, or by 0.3 for an early metal's d and 0.7 for a metal's p."}, "notes": ["Our DFT code projects the states on free atoms' orbitals, made orthogonal by Löwdin's method, and our own script averages over energy, so counts and shares are approximate.", "A shell's centre is the mean energy of the middle 80% of its filled states, over all its element's atoms, and its marks are the means around their 10% and 90% points. Its count includes its share of the bonds, so a formally empty shell has one too.", "What a shell has below the lowest energy that is counted, as in the 2s bands of N, O and F, is left out, so its count can be short.", "Energies are from the valence-band top, and states are counted down to −12 eV, or −17 for Ga 4s. A shell may have gaps between its marks, so its centre is a mean and needn't be a level. Weight in a distant band can pull a mark far out, and the centre too.", "The shares of the highest filled and the lowest empty state are means over any states that are degenerate with them. Those within 0.3 eV can differ, since a flatter band nearby can outweigh that state.", "The rest of the states lies in shells that aren't named, such as most elements' outer s, or in no orbital, as between the atoms. Most metals' empty p shells aren't projected on, so their neighbours' counts and shares take in part of that weight.", "These states are calculated without spin–orbit coupling, which would split Pt 5d.", "The remaining notes are on the crystal's structure and ground state.", "In our tests on compounds of Rh, Ir, Pd, Pt or Au with oxygen or a halogen, the gap in r²SCAN was typically 30 to 50% narrower than HSE06's, which may itself be too wide."], "structure": {"origin_choice": 2, "cell": {"a": 9.664}, "sites": [["Pt", "16c", 0, 0, 0], ["Ga", "16d", 0.5, 0.5, 0.5], ["O", "8b", 0.375, 0.375, 0.375], ["O", "48f", 0.3523, 0.125, 0.125]], "relaxed_in": "r²SCAN", "starting_structure": "a calculated one from the Alexandria database"}, "values": {"filled_shells": {"Pt 5d": {"electrons_per_atom": 7.6, "centre_eV": -3.31, "lower_mark_eV": -7.2, "upper_mark_eV": -0.4}, "Ga 4s": {"electrons_per_atom": 0.7, "centre_eV": -5.34, "lower_mark_eV": -7.4, "upper_mark_eV": -1.5}, "Ga 4p": {"electrons_per_atom": 0.7, "centre_eV": -3.6, "lower_mark_eV": -6.6, "upper_mark_eV": -0.6}, "O 2p": {"electrons_per_atom": 4.8, "centre_eV": -3.45, "lower_mark_eV": -7.0, "upper_mark_eV": -0.6}}, "shares_within_0.3_eV_of_the_valence_band_top_percent": {"O 2p": 56, "Pt 5d": 39, "Ga 4p": 3, "Ga 4s": 1, "the rest": 2}, "shares_within_0.3_eV_of_the_conduction_band_bottom_percent": {"Pt 5d": 46, "O 2p": 36, "Ga 4p": 4, "Ga 4s": 1, "the rest": 13}, "shares_of_the_highest_filled_state_percent": {"O 2p": 69, "Pt 5d": 30, "the rest": 1}, "shares_of_the_lowest_empty_state_percent": {"Pt 5d": 42, "O 2p": 29, "Ga 4p": 10, "Ga 4s": 1, "the rest": 18}}, "ground_state": {"method": "r²SCAN", "program": "our DFT code", "energy_above_hull_meV_per_atom": 107, "magnetic_order": "none"}, "run_times": {"this_property": ["Our DFT code, r²SCAN single point with density of states (22 atoms, 5×5×5 k-mesh, 10×10×10 k-mesh for the density of states): 9 s on 16 vCPUs (AMD EPYC)."]}}